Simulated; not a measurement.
{"formula": "Zr13In3", "space_group": "Amm2", "property": "orbital make-up of the electronic states", "method": {"name": "r²SCAN, with Löwdin's projections of the states", "program": "our DFT code", "known_error": "In our tests on 61 crystals, our DFT code and VASP agreed within 0.05 eV on a centre and 1 point on a share nine times in ten, but another choice of orbitals often changes a share by 10 to 60% of itself, and typically moves a centre by 0.1 eV, or by 0.3 for an early metal's d and 0.7 for a metal's p."}, "notes": ["Our DFT code projects the states on free atoms' orbitals, made orthogonal by Löwdin's method, and our own script averages over energy, so counts and shares are approximate.", "A shell's centre is the mean energy of the middle 80% of its filled states, over all its element's atoms, and its marks are the means around their 10% and 90% points. Its count includes its share of the bonds, so a formally empty shell has one too.", "Energies are from the Fermi level, and states are counted down to −17 eV. A shell may have gaps between its marks, so its centre is a mean and needn't be a level. Weight in a distant band can pull a mark far out, and the centre too.", "Densities of states are of both spins, and are converged to about 5%, except beside narrow peaks and in dips. Those at the Fermi level are averaged over about 0.1 eV, so beside a steep edge they take in its tail.", "The rest of the states lies in shells that aren't named, such as most elements' outer s, or in no orbital, as between the atoms. Most metals' empty p shells aren't projected on, so their neighbours' counts and shares take in part of that weight.", "These states are calculated without spin–orbit coupling, which would split In 5p."], "structure": {"cell": {"a": 8.634, "b": 9.174, "c": 9.224}, "sites": [["Zr", "2a", 0, 0, 0.0017], ["Zr", "2a", 0, 0, 0.497], ["Zr", "2b", 0.5, 0, 0.5], ["Zr", "4c", 0.243, 0, 0.2469], ["Zr", "4d", 0, 0.2455, 0.7507], ["Zr", "4e", 0.5, 0.244, 0.2465], ["Zr", "8f", 0.2548, 0.2512, 0.0006], ["In", "2b", 0.5, 0, 0.0012], ["In", "4c", 0.2505, 0, 0.7481]], "relaxed_in": "r²SCAN", "starting_structure": "a calculated one from the Alexandria database"}, "values": {"filled_shells": {"Zr 4d": {"electrons_per_atom": 3.1, "centre_eV": -1.32, "lower_mark_eV": -2.9, "upper_mark_eV": -0.3}, "In 5s": {"electrons_per_atom": 1.1, "centre_eV": -6.05, "lower_mark_eV": -7.3, "upper_mark_eV": -3.3}, "In 5p": {"electrons_per_atom": 2.4, "centre_eV": -2.26, "lower_mark_eV": -4.6, "upper_mark_eV": -0.5}}, "states_at_the_fermi_level_per_eV_per_atom": 1.01, "mean_states_per_eV_per_atom_in_ranges_from_the_fermi_level": {"−1.5 to 0 eV": 1.16, "−0.3 to 0 eV": 1.09, "0 to 0.3 eV": 1.02, "0 to 1.5 eV": 0.99}, "shares_at_the_fermi_level_percent": {"Zr 4d": 83, "In 5p": 6, "the rest": 10}, "states_at_the_fermi_level_per_eV_per_atom_of_its_element": {"Zr 4d": 1.04, "In 5s": 0.026, "In 5p": 0.34}}, "ground_state": {"method": "r²SCAN", "program": "our DFT code", "energy_above_hull_meV_per_atom": 86, "magnetic_order": "none"}, "notes_on_the_results": {"notes": ["Within 1.5 eV of the Fermi level the density of states, per eV and atom and averaged over about 0.1 eV, is highest (1.36) at −0.45 eV. Within 1.5 eV of the Fermi level it is lowest (0.78) at +1.25 eV."]}, "run_times": {"this_property": ["Our DFT code, r²SCAN single point with density of states (16 atoms, 144 k-points, 800-point k-mesh for the density of states): 2.7 min on 16 vCPUs (Intel Xeon)."]}}